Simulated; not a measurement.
{"formula": "HfTiAuIn", "space_group": "P4mm", "property": "electric field gradients and quadrupole couplings", "method": {"name": "r²SCAN", "program": "dft", "known_error": "These runs use the DFT code's usual PAW data, as the ground state did."}, "notes": ["The gradients are for atoms at rest. Vzz is the tensor's principal value of largest size. A coupling is the size of eQVzz/h, for the isotope's tabulated quadrupole moment Q (Stone, IAEA, INDC(NDS)-0833, 2021).", "Spin–orbit coupling is left out, which can move the gradients at and beside Hf, Au and In. In our tests it moved some heavy elements' by next to nothing, and Bi's in Bi₂Se₃ by over half.", "The gradients are those of the magnetic state, whose order, uneven filling of the orbitals or slight distortion can give a site a gradient or an asymmetry that the structure's symmetry forbids. Where it makes a site's atoms differ, the largest is given. An NQR line leaves out the hyperfine field of that order, which would split it.", "The remaining notes are on the crystal's structure and ground state.", "r²SCAN can give a metal moments that are too large, or that the real one lacks, and can choose the wrong order."], "caution": "Some of these results are doubtful; see the notes after them.", "values": {"sites": {"Hf": {"Vzz_1e21_V_per_m2": 11.1, "asymmetry": 0.0, "isotope": "177Hf", "quadrupole_coupling_size_MHz": 906, "highest_NQR_line_MHz": 194}, "Ti": {"Vzz_1e21_V_per_m2": 1.94, "asymmetry": 0.0, "isotope": "49Ti", "quadrupole_coupling_size_MHz": 11.6, "highest_NQR_line_MHz": 2.48}, "Au": {"Vzz_1e21_V_per_m2": -24.4, "asymmetry": 0.0, "Vzz_axis": "along c", "isotope": "197Au", "quadrupole_coupling_size_MHz": 323, "highest_NQR_line_MHz": 161}, "In": {"Vzz_1e21_V_per_m2": -13.6, "asymmetry": 0.0, "isotope": "115In", "quadrupole_coupling_size_MHz": 253, "highest_NQR_line_MHz": 42.2}}}, "structure": {"cell": {"a": 3.037, "c": 8.303}, "sites": [["Hf", "1a", 0, 0, 0], ["Ti", "1a", 0, 0, 0.4687], ["Au", "1b", 0.5, 0.5, 0.2442], ["In", "1b", 0.5, 0.5, 0.7258]], "relaxed_in": "r²SCAN", "starting_structure": "a calculated one from the Alexandria database"}, "ground_state": {"method": "r²SCAN", "program": "dft", "energy_above_hull_meV_per_atom": 84, "magnetic_order": "ferromagnetic", "kind_of_order_is_decided_in_this_method": false}, "notes_on_the_results": {"notes": ["By Löwdin's projections in the DFT code, Au's d orbitals hold 9.53 electrons, and dxy + dx²−y² − (dxz + dyz)/2 − dz² is +0.05, with z along the axis of Vzz. These counts move charge from anions to cations, so they compare only between sites with like neighbours, and to about 0.03 electron. A positive imbalance makes Vzz more positive, but uneven p orbitals, which aren't counted, often outweigh it.", "The gradient at Au is less sure than the known error says. Those of linear gold(I) were 11 to 38% too small, and those of square-planar gold(III) up to 1.9 mm/s off, most of all where the measured one is near zero.", "At Hf, Ti and In, a coarser mesh of k-points may change the gradient by up to a quarter, or by 0.04 × 10²¹ V/m² where it is small.", "The remaining notes are on the crystal's structure and ground state.", "The magnetic order is undecided, since the lowest states are too close to rank with confidence."]}, "run_times": {"this_property": ["r²SCAN single point with electric field gradients (4 atoms, 12,996 k-points, spin-polarised): 3.6 min on 16 vCPUs (Intel Xeon).", "r²SCAN single point with electric field gradients on a coarser k-mesh as a check (4 atoms, 5,054 k-points, spin-polarised): 3.2 min on 4 vCPUs (Intel Xeon).", "r²SCAN single point (4 atoms, 3,072 k-points, spin-polarised): 3.0 min on 4 vCPUs (Intel Xeon).", "Together these used 82 vCPU-minutes."]}}